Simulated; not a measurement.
{"formula": "Ca4CuP3", "space_group": "P6_3/mmc", "property": "elastic stiffness", "method": {"name": "r²SCAN, from the stresses under strains of about 1% with the atoms relaxed, at 0 K", "program": "dft", "known_error": "In our tests of r²SCAN on semiconductors and insulators without moments, the bulk modulus was typically 6% from the measured one (167 crystals), and the shear modulus 4%, mostly too high (57)."}, "notes": ["The constants are the independent ones, in Voigt's notation, with x along a and y in the plane of a and b.", "The first three moduli are a polycrystal's, as Hill's means of Reuss's and Voigt's bounds, and they give the sound speeds and the Debye temperature. The hydrostatic bulk modulus is a single crystal's, in the limit of zero pressure. The minimum conductivity is Cahill's estimate of what vibrations alone would carry in the same solid fully disordered, at high temperature, and isn't the crystal's.", "An elastically stable crystal can still have unstable vibrations."], "values": {"bulk_modulus_GPa": 51.9, "shear_modulus_GPa": 29.7, "young_modulus_GPa": 74.9, "poisson_ratio": 0.26, "elastically_stable": true, "elastic_constants_GPa": {"C11": 96.9, "C12": 41.9, "C13": 33.5, "C33": 66.6, "C44": 37.1}, "density_g_per_cm3": 2.81, "hydrostatic_bulk_modulus_GPa": 50.7, "bulk_modulus_bounds_GPa": [50.7, 53.1], "shear_modulus_bounds_GPa": [29.0, 30.4], "universal_anisotropy_index": 0.3, "bulk_over_shear_modulus": 1.75, "young_moduli_along_x_y_z_GPa": [72.2, 72.2, 50.4], "linear_compressibilities_along_x_y_z_per_TPa": [4.73, 4.73, 10.3], "longitudinal_sound_speed_km_per_s": 5.7, "transverse_sound_speed_km_per_s": 3.25, "mean_sound_speed_km_per_s": 3.61, "debye_temperature_K": 376, "minimum_lattice_thermal_conductivity_W_per_m_K": 0.83}, "structure": {"cell": {"a": 4.349, "c": 22.825}, "sites": [["Ca", "4e", 0, 0, 0.1684], ["Ca", "4f", "1/3", "2/3", 0.5496], ["Cu", "2c", "1/3", "2/3", 0.25], ["P", "2d", "1/3", "2/3", 0.75], ["P", "4f", "1/3", "2/3", 0.0924]], "relaxed_in": "r²SCAN", "starting_structure": "a calculated one from the Open Quantum Materials Database"}, "ground_state": {"method": "r²SCAN", "program": "dft", "energy_above_hull_meV_per_atom": 105, "magnetic_order": "none"}, "notes_on_the_results": {"notes": ["The remaining notes are on the crystal's structure and ground state.", "At its size, the gap in r²SCAN is typically 20 to 40% too narrow, by our tests, and can be under half the real one."]}, "run_times": {"this_property": ["r²SCAN relaxation in a fixed cell for the elastic constants, 5 runs (16 atoms, 200 k-points): from 14 s to 39 s (both of those: 4 steps) on 16 vCPUs (AMD EPYC), summing to 1.9 min."]}}